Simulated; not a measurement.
{"formula": "MnPd4Zn5", "space_group": "P4/mmm", "property": "magnetic ground state among collinear orders", "method": {"name": "r²SCAN", "program": "dft", "known_error": "On metals of V to Ni other than oxides and halides in our tests, it told rightly whether a magnet has a net moment or is an antiferromagnet in 82 of 96, made strong magnets' net moments 14% too large on average, and gave moments to 13 of 22 that have no magnetic order. Its competing phases and elements may have used any of our builds. Put on one zero, their energies agreed within 0.13 meV per atom in nine of ten, but about one magnetic run in fifty ended in another state."}, "notes": ["The moments are spins alone, and a site's is that within a sphere whose radius is about 0.4 of its atom's shortest bond.", "A label such as Pd1 counts that element's sites, in the structure's order.", "Plain r²SCAN's moments in the antiferromagnetic metals that we tested were about right where the measured ones are large, but 1 to 2 μB too high where those are about 2 μB or less. Plain r²SCAN also gives moments, small or large, to many metals that have no magnetic order."], "caution": "Some of these results are doubtful; see the notes after them.", "structure": {"cell": {"a": 3.078, "c": 14.797}, "sites": [["Mn", "1a", 0, 0, 0], ["Pd", "2g", 0, 0, 0.2], ["Pd", "2g", 0, 0, 0.4004], ["Zn", "1d", 0.5, 0.5, 0.5], ["Zn", "2h", 0.5, 0.5, 0.1027], ["Zn", "2h", 0.5, 0.5, 0.3]], "relaxed_in": "r²SCAN", "starting_structure": "a calculated one from the Alexandria database"}, "values": {"magnetic_order": "antiferromagnetic", "kind_of_order_is_decided_in_this_method": true, "net_moment_μB_per_formula_unit": 0.0, "site_moments_μB": {"Mn": [3.9, -3.9], "Pd1": [0.05, -0.05]}, "list_of_orders": [{"order": "spins opposed in none of the Mn–Mn pairs at 3.11 Å, none at 4.40 Å and all at 14.41 Å", "energy_meV_per_magnetic_atom": -13.5}, {"order": "spins opposed in all of the Mn–Mn pairs at 3.11 Å, none at 4.40 Å and none at 14.41 Å", "energy_meV_per_magnetic_atom": -0.9}, {"order": "parallel spins", "energy_meV_per_magnetic_atom": 0}, {"order": "the ground state's order (spins opposed in all of the Mn–Mn pairs at 3.11 Å, none at 4.40 Å and all at 14.41 Å)", "energy_meV_per_magnetic_atom": 2.7}]}, "ground_state": {"method": "r²SCAN", "program": "dft", "energy_above_hull_meV_per_atom": 20}, "notes_on_the_results": {"notes": ["By their coarse meshes of k-points, the list's energies can be several meV off.", "Spins are opposed in all of the Mn–Mn pairs at 3.08 Å and in none at 4.35 Å. The spins form alternating (111) layers, 2.2 Å apart.", "This is the lowest state found from seven collinear starts. The list's distances and energies, per Mn, are from rougher runs with fewer k-points, on the structure relaxed from parallel spins. With the two compared states relaxed and with the full k-points, this state lies 16.4 meV per Mn below parallel spins. The order that is lowest in the list ends 18.2 meV per Mn above this one. The list leaves out further states, from +4.4 up.", "This order ends lower than in the list, after a relaxation that strains the crystal by up to 2.7% and shifts atoms by up to 0.05 Å."]}}